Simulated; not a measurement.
{"formula": "Ni7AlSn2As2", "space_group": "I4/mmm", "property": "electric field gradients and quadrupole couplings", "method": {"name": "r²SCAN", "program": "our DFT code", "known_error": "In our tests on 74 crystals, 83 quadrupole couplings of various elements lay typically 10% from the measured ones, and within 25% four times in five, though small ones can be far off."}, "notes": ["The gradients are for atoms at rest. Vzz is the tensor's principal value of largest size. A coupling is the size of eQVzz/h, for the isotope's tabulated quadrupole moment Q (Stone, IAEA, INDC(NDS)-0833, 2021). A site's number counts its element's sites in the structure's order.", "Spin–orbit coupling is left out, which can move the gradients at and beside Sn. In our tests it moved some heavy elements' by next to nothing, and Bi's in Bi₂Se₃ by over half."], "caution": "Some of these results are doubtful; see the notes after them.", "structure": {"cell": {"a": 3.539, "c": 28.867}, "sites": [["Ni", "2a", 0, 0, 0], ["Ni", "4e", 0, 0, 0.1923], ["Ni", "8g", 0, 0.5, 0.0615], ["Al", "2b", 0, 0, 0.5], ["Sn", "4e", 0, 0, 0.2873], ["As", "4e", 0, 0, 0.1124]], "relaxed_in": "r²SCAN", "starting_structure": "a calculated one from the Alexandria database"}, "values": {"sites": {"Ni1": {"Vzz_1e21_V_per_m2": -4.16, "asymmetry": 0.0, "isotope": "61Ni", "quadrupole_coupling_size_MHz": 16.3, "highest_NQR_line_MHz": 8.15}, "Ni2": {"Vzz_1e21_V_per_m2": -3.05, "asymmetry": 0.0, "isotope": "61Ni", "quadrupole_coupling_size_MHz": 12.0, "highest_NQR_line_MHz": 5.98}, "Ni3": {"Vzz_1e21_V_per_m2": -1.54, "asymmetry": 0.51, "isotope": "61Ni", "quadrupole_coupling_size_MHz": 6.04, "highest_NQR_line_MHz": 3.15}, "Al": {"Vzz_1e21_V_per_m2": -0.35, "asymmetry": 0.0, "isotope": "27Al", "quadrupole_coupling_size_MHz": 1.24, "highest_NQR_line_MHz": 0.372}, "Sn": {"Vzz_1e21_V_per_m2": 6.4, "asymmetry": 0.0}, "As": {"Vzz_1e21_V_per_m2": -9.78, "asymmetry": 0.0, "Vzz_axis": "along c (towards a neighbouring Ni)", "isotope": "75As", "quadrupole_coupling_size_MHz": 73.5, "highest_NQR_line_MHz": 36.8}}}, "ground_state": {"method": "r²SCAN", "program": "our DFT code", "energy_above_hull_meV_per_atom": 76, "magnetic_order": "none"}, "notes_on_the_results": {"notes": ["By Löwdin's projections, As's p orbital along the axis of Vzz holds 1.31 electrons, and the two across it 1.18 each on average. These counts move charge from anions to cations, so they compare only between sites with like neighbours, and to about 0.03 electron. In our tests an imbalance of under 0.2 electron followed the gradient poorly.", "The gradient at Ni1, Ni2 and Ni3 is less sure than the known error says. In our repeats of gradients over 0.3 × 10²¹ V/m² that passed our other checks, our DFT code's and VASP's sizes differed by over a quarter at 17 of 48 sites of Ni and 12 of 44 of Ir, against 4% of all others.", "At Ni1, Ni2, Ni3, Al and Sn, a coarser mesh of k-points may change the gradient by up to a quarter, or by 0.04 × 10²¹ V/m² where it is small."]}, "run_times": {"this_property": ["Our DFT code, r²SCAN single point with electric field gradients (12 atoms, 1,323 k-points): 18 s on 16 vCPUs (AMD EPYC).", "Our DFT code, r²SCAN single point with electric field gradients (12 atoms, 484 k-points): 48 s on 4 vCPUs (Intel Xeon).", "Our DFT code, r²SCAN single point (12 atoms, 484 k-points): 79 s on 4 vCPUs (Intel Xeon).", "Together these used 13 vCPU-minutes."]}}